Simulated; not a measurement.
{"step": "Zr(CH3CH(CH2)CH3)Cl3* + H* → ZrCl3* + CH3CH(CH3)CH3*", "abbreviations": {"CH3CH(CH2)CH3": "isobutyl, C4H9"}, "face": "D0₂₃-ZrAl₃(110)", "about": "Part of a network of reactions for the thermal atomic layer deposition of ZrAl3 on itself. The slab was cut from the crystal at rev-vdW-DF2's lattice (a = 4.007, c = 17.296 Å), and is 8.6 Å thick, with its lowest 57% of atoms held and Al outermost. In rev-vdW-DF2 it had the lowest surface energy of 26 endings of 5 low-index faces that aren't polar, each in its smallest cell, at chemical potentials midway between those of the film's equilibria with its two neighbouring solids. In rev-vdW-DF2's tests of this slab with Cl, CO and an adatom, a finer k-mesh than the energies' moved an energy of adsorption by up to 0.03 eV (1.9%), a wider cell (where the site was the same) by 0.01 eV (0.7%), and more held layers by 0.05 eV (3.6%), where the percentages are of those energies' mean size. The film is taken to be this form of the crystal, though it may grow in another, or be amorphous.", "method": "Plane-wave PAW DFT in our DFT code. rev-vdW-DF2 made the structures and vibrations, from starts that learned potentials proposed, and r²SCAN+rVV10, optB88-vdW and RPBE are single points on those structures. optB88-vdW is close kin to rev-vdW-DF2, so their agreement shows little, and RPBE has no dispersion, so it binds large fragments too weakly. A star marks what is adsorbed. Each fragment is alone in its cell on a clean face, where a film that grows is crowded and rough. Energies are electronic, with no zero-point energy unless they say so. The slab is Al66Zr18, with its lowest 48 atoms held, in a cell of 1.47 nm² by 27.5 Å, with a dipole correction. Its k-mesh is 2×2 shifted for structures and 3×3 shifted for energies, which are extrapolated from a Gaussian smearing of 0.2 eV. Each energy had a search for lower electronic states. rev-vdW-DF2's also tested for a magnet, and the other methods have spin only where it found one. Wavenumbers are with the slab held still, so by the reduced mass the stretch of a bond to one of its atoms is too low, by up to about half where that atom is much the lighter. Reactants and products are each at their lowest found, and apart, from runs that aren't among those timed here. Atoms count as bonded within 1.22 times the sum of their covalent radii plus 0.1 Å, and hollows of different stacking aren't told apart.", "search": "The learned potential PET-MAD began 18 scans and 40 guesses with the bonds half made, and refined the lowest, which it also tried at 24 other places. Another learned potential climbed from 32 copies of the lowest tops. DFT tried 4 of the lowest paths, and a lower one may exist. Moves between sites and conformers are taken to be faster than the step. One calculator jumped between all these structures, which is the likely cause of any warning on its trajectory's energy.", "known_errors": ["Against 15 barriers of small molecules on Ru, Rh, Ir and NiAl, derived from measurements (three are those of functionals that match molecular beams, one of them RPBE), the mean absolute error was 0.41 eV (46% of the mean size) in rev-vdW-DF2, 0.50 (55%) in r²SCAN+rVV10, 0.35 (39%) in optB88-vdW and 0.16 (18%) in RPBE. On average rev-vdW-DF2 put the 7 from the gas 0.56 eV (77%) too low, the 5 splittings on the surface 0.29 eV (31%) too low and the 3 recombinations 0.28 eV (22%) too high. In rev-vdW-DF2, 29 differences between them of over 0.2 eV (0.87 on average) were 58% off, and 86% had the right sign. So rev-vdW-DF2 missed our pass mark (0.2 eV and 25%, with differences under 50% off and 85% right in sign). RPBE met it. Trends between faces are barely tested. No measured case had a halogen, a precursor or a large ligand, or was on Mo or a silicide.", "In all 26 whole reactions that were checked against tabulated enthalpies (of metal halides, carbonyls and RuO₄), all four methods put the way from the gaseous precursor to the film too far uphill, by a mean 1.6 to 1.9 eV a molecule (47% to 57% of the mean size). Their spread doesn't show this error, and how it's shared among the steps is unknown.", "A random 162 steps were searched again on PET-MAD alone, about three times as hard and from another seed. In rev-vdW-DF2 its top was over 0.1 eV lower (about 14% of a typical barrier) in 24, and that much higher in 11. Only 10 of the lower ones were converged saddles that lead to the products, and those were at most 0.5 eV lower.", "As a test of the program alone, VASP made r²SCAN+rVV10 single points on the same structures for 1099 steps of smaller fragments without spin. Its barriers differed from our DFT code's by a mean 0.004 eV (0.6% of their mean size), and by at most 0.03."], "outcome": "The top is a saddle that was converged on DFT's forces, with a negative curvature along its mode. DFT relaxations from its two sides gave the structures before and after it. Those could stop at 0.05 eV/Å, so either may be a shelf and no true minimum.", "top_above_the_reactants_eV": {"rev-vdW-DF2": 0.77, "r²SCAN+rVV10": 0.8, "optB88-vdW": 0.77, "RPBE": 0.55, "range": "0.25 eV, 35% of their mean size (0.03 eV without RPBE)"}, "reaction_energy_eV": {"rev-vdW-DF2": 0.19, "r²SCAN+rVV10": 0.31, "optB88-vdW": 0.18, "RPBE": -0.33, "range": "0.64 eV, 253% of their mean size (0.13 eV without RPBE)", "signs": "differ, but only by RPBE's"}, "rates": {"about": "By transition-state theory, at kT/h over the highest in free energy of the top and the two sides, with no tunnelling, diffusion or count of equivalent paths. Where two fragments meet, a constant is per site, and is to be multiplied by both coverages. The adsorbate's atoms vibrate harmonically on a rigid slab, with imaginary modes and those under 50 cm⁻¹ raised to that, which understates the entropy of what is loosely bound.", "°C": [200, 300, 400], "forward": {"rev-vdW-DF2_zero_point_change_to_the_top_eV": -0.01, "rev-vdW-DF2_prefactor_over_the_top_at_300_°C_per_s": "2.3e+13", "log10_rate_constant_per_s": {"rev-vdW-DF2": [5.1, 6.6, 7.7], "r²SCAN+rVV10": [4.9, 6.4, 7.5], "optB88-vdW": [5.2, 6.6, 7.7], "RPBE": [7.5, 8.6, 9.4], "range": [2.6, 2.2, 1.9], "range_without_RPBE": [0.3, 0.2, 0.2]}}, "backward": {"rev-vdW-DF2_zero_point_change_to_the_top_eV": -0.15, "rev-vdW-DF2_prefactor_over_the_top_at_300_°C_per_s": "7.8e+10", "log10_rate_constant_per_s": {"rev-vdW-DF2": [6.3, 7.1, 7.7], "r²SCAN+rVV10": [7.2, 7.9, 8.4], "optB88-vdW": [6.2, 7.0, 7.6], "RPBE": [3.1, 4.5, 5.5], "range": [4.1, 3.4, 2.9], "range_without_RPBE": [1.0, 0.9, 0.8]}}}, "in_rev-vdW-DF2": {"apart": {"Zr(CH3CH(CH2)CH3)Cl3*": "Zr to 4 Al and 1 Zr; C to 1 Al; Cl to 1 Al (×3)", "H*": "H to 2 Al", "ZrCl3*": "Zr to 4 Al and 1 Zr; Cl to 1 Al (×3)", "CH3CH(CH3)CH3*": "no bond to the slab"}, "along_the_path": {"before": {"eV_against_the_top_on_the_structures_mesh": -0.3, "parting_Zr1–C2_Å": 2.27, "forming_C2–H18_Å": 2.27, "bonded": "Zr to 4 Al and 1 Zr; Cl to 1 Al (×3); H to 1 Al"}, "top": {"eV_against_the_top_on_the_structures_mesh": 0.0, "parting_Zr1–C2_Å": 2.42, "forming_C2–H18_Å": 1.53, "bonded": "Zr to 4 Al and 1 Zr; Cl to 1 Al (×3); H to 1 Al"}, "after": {"eV_against_the_top_on_the_structures_mesh": -0.57, "parting_Zr1–C2_Å": 3.86, "forming_C2–H18_Å": 1.11, "bonded": "Zr to 4 Al and 1 Zr; Cl to 1 Al (×3)"}}, "at_the_top": {"bonds_to_the_slab_Å": {"Zr1–Al(s)": [2.85, 3.15, 3.15, 3.38], "Zr1–Zr(s)": [3.17], "Cl15–Al(s)": [2.35], "Cl16–Al(s)": [2.36], "Cl17–Al(s)": [2.42], "H18–Al(s)": [1.92]}, "own_bonds_Å": {"Zr1–C2": 2.42, "C2–C5": 1.53, "C5–C7": 1.53, "C5–C11": 1.53, "Zr1–Cl15": 2.66, "Zr1–Cl16": 2.59, "Zr1–Cl17": 2.53, "Zr1–H18": 1.93}, "bader_charge_e": -1.48, "bader_charges_e": {"Zr1": 1.57, "C2": -0.28, "C5": 0.08, "C7": 0.02, "C11": 0.03, "Cl15": -0.8, "Cl16": -0.79, "Cl17": -0.76}, "work_function_eV": {"clean": 4.21, "with_it": 4.24}, "d_band_centre_of_the_bonded_atoms_when_clean_eV": 1.24, "largest_move_of_a_slab_atom_Å": 0.14, "wavenumbers_cm-1": "859i 28 47 60 67 74 87 110 123 131 140 150 169 184 202 221 236 247 250 270 280 390 409 469 537 808 827 899 929 940 975 1023 1125 1154 1184 1290 1307 1347 1356 1372 1426 1435 1448 1450 1627 2823 2841 2923 2932 2983 2987 2995 2998 3005", "structure_Å": "Zr1 0.00 0.00 1.64; C2 -0.28 -1.90 3.12; H3 0.09 -1.24 3.94; H4 -1.39 -1.89 3.13; C5 0.23 -3.32 3.32; H6 -0.10 -3.92 2.44; C7 1.76 -3.38 3.38; H8 2.14 -2.79 4.23; H9 2.21 -2.99 2.46; H10 2.10 -4.42 3.51; C11 -0.40 -3.96 4.56; H12 -0.10 -3.42 5.47; H13 -0.08 -5.01 4.67; H14 -1.50 -3.95 4.50; Cl15 0.13 2.56 2.32; Cl16 -2.47 0.42 2.29; Cl17 2.46 0.04 2.23; H18 0.25 -1.91 1.68; Zr(s) -0.04 0.54 -1.49; Al(s) -0.50 2.96 0.09; Al(s) -2.51 1.01 0.01; Al(s) 2.58 0.01 -0.18; Al(s) 0.57 -2.11 -0.20"}}, "run_times": ["a search for a fragment's poses with the learned potential PET-MAD (101 atoms): 701 s on 16 vCPUs (AMD EPYC).", "a search for a step's saddles with the learned potential PET-MAD (102 atoms): 2,480 s on 16 vCPUs (Intel Xeon).", "rev-vdW-DF2 search for a saddle and its ends in our DFT code, with the learned potential PET-MAD choosing the steps, 2 runs (102 atoms): 636 to 1,066 s each on 16 vCPUs (AMD EPYC, Intel Xeon).", "rev-vdW-DF2 relaxation of a slab in our DFT code (84 atoms): 34 s on 16 vCPUs (Intel Xeon).", "rev-vdW-DF2 single point on a slab in our DFT code, with a search for lower electronic states, 3 runs (84 to 102 atoms): 20 to 552 s each on 16 vCPUs (AMD EPYC, Intel Xeon).", "r²SCAN+rVV10 single point on a slab in our DFT code, with a search for lower electronic states, 2 runs (84 to 102 atoms): 112 to 419 s each on 16 vCPUs (AMD EPYC, Intel Xeon).", "optB88-vdW single point on a slab in our DFT code, with a search for lower electronic states, 2 runs (84 to 102 atoms): 71 to 90 s each on 16 vCPUs (AMD EPYC).", "RPBE single point on a slab in our DFT code, with a search for lower electronic states, 2 runs (84 to 102 atoms): 30 to 169 s each on 16 vCPUs (AMD EPYC, Intel Xeon).", "searches for saddles and their ends with a learned potential, and not DFT (102 atoms): 7 s on one shared H100.", "rev-vdW-DF2 force constants of an adsorbate by finite differences in our DFT code, 3 runs (102 atoms): 574 to 2,180 s each on 16 vCPUs (AMD EPYC, Intel Xeon)."]}